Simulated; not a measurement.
{"property": "binding energies and charge levels of a defect pair", "host": "α-quartz SiO₂", "formula": "SiO2", "space_group": "P3_221", "defect": "N on a site of O next to N on a site of O", "symbol": "N_O–N_O", "method": "The defects' values and the gaps are calculated by DFT, and not measured. The main ones are the hybrid HSE06's, with PBE0's and r²SCAN's beside them where those were obtained. The program is the DFT code, a plane-wave PAW code, at 420 eV, with one mean-value k-point in each supercell. In every functional the cell is held at r²SCAN's lattice, and the host's sites and the distances between them are r²SCAN's. At each charge r²SCAN relaxed many starts in the small cell (sites, bonds made or broken, spins and random moves), and the best of those in the main cell. HSE06 then relaxed the best few at the charges that might be stable, with further starts where a carrier might settle on one atom. PBE0, whose gap is wider, relaxed HSE06's lowest states again. Charged cells have Kumagai and Oba's correction (Phys. Rev. B 89, 195205), by our own code, with the static permittivity. Band edges are the perfect crystal's in the same functional, a hybrid's from a coarse mesh plus r²SCAN's change to a fine one, and they aren't shifted to the measured gap. As a check of the size, r²SCAN's lowest structures were relaxed again in the large cell. There is no spin–orbit coupling, dispersion term or vibrational energy. Each run's spin is collinear and fixed. Open shells with no net spin were tried only on dangling bonds in a covalent crystal, or where some moments had turned over by themselves. Holes on separate anions were mostly tried only with parallel spins, so their net spin is undecided.", "known_error": "Against 60 measured levels of pairs, most of them in Si and none a deep one in an oxide, this method's HSE06 missed by 0.09 eV on average and by at most 0.42, so close levels or spins may be in the wrong order, and 14 of the 60 came out metastable or at or beyond a band's edge. Against 18 measured binding energies HSE06 missed by 0.21 eV on average and by at most 0.74, nearly always binding too strongly. Other functionals' values weren't checked against measurements. Levels in wide-gap oxides and nitrides are probably less sure, since they move with the share of exact exchange. The large cell moved about 95% of r²SCAN's levels and bindings by 0.09 eV or less, though it tends to move a layered host's further. Searching 61 defects again, with three times the random moves, found a lower state in HSE06 for 5 of them, by 0.2 to 0.5 eV, and at 7 of 183 stable charges.", "definitions": "The two parts are nearest neighbours of their kinds of site, and an interstitial lies beside its partner or on an atom beside it. A binding energy is the separate parts' energy less the pair's, so it's positive where they attract. At a fixed charge the parts share it in the cheapest way that their counted states allow, which may leave a hole (h⁺) or an electron (e⁻) to the crystal. At a given Fermi level each has its own stable charge, and electrons come and go at that level. A neutral defect is the lowest of its neutral state and its charged ones with their carriers given to the crystal, at the band's edge or self-trapped. Each charge has the lowest sites, shape and spin that were found for it, so a level may join states on unlike sites. Levels are thermodynamic. Stable charges, structures and unlabelled values are HSE06's. A level at or just beyond an edge is of a localised state, and may lie inside the real gap, above all where HSE06's is too narrow. Another functional's values are for the same charges, from its own valence band, and may lie outside its own gap. They're left out where no such state was obtained in it, or its lowest isn't counted. A state isn't counted if a carrier has over 30% of its weight spread on the far half of the atoms, so shallow, hydrogen-like levels are missing, and such a donor or acceptor shows as charged across the gap. Nor is one in which the host breaks down at an extreme charge, by joining its anions with more holes than the parts bring or by further atoms leaving their sites, though most that have a milder charge's shape do count, as do most pairs with v_O at +2. Such states weren't searched in full. A state's energy is its cell's less the perfect cell's, with its electrons exchanged at the valence band's top and no reservoir for its atoms. Its nearest atoms are in Å from its middle. An atom's moment is the spin in its share of the cell, which can be a neighbour's dangling bond's. A small v is a vacancy.", "notes_with_values_in_HSE06_unless_they_name_another_method": ["Some of these results are doubtful; see the notes after them."], "band_gap_eV": {"HSE06": 7.78, "PBE0": 8.55, "r2SCAN": 6.6}, "binding_energies": {"at_fixed_charge": [{"reaction": "N_O(+1) + N_O(+1) + h⁺ → N_O–N_O(+3)", "doubt": "Undecided, since in HSE06 it would move by +0.9 eV with the rearranged states that aren't counted.", "binding_eV": {"HSE06": 2.45}}, {"reaction": "N_O(+1) + N_O(+1) → N_O–N_O(+2)", "doubt": "Undecided, since in HSE06 it would move by +0.7 eV with the rearranged states that aren't counted.", "binding_eV": {"HSE06": 1.77, "PBE0": 1.76, "r2SCAN": 1.43, "r2SCAN_in_the_large_cell": 1.34}}, {"reaction": "N_O(0) + N_O(+1) → N_O–N_O(+1)", "binding_eV": {"HSE06": 2.25, "PBE0": 2.23, "r2SCAN": 1.94, "r2SCAN_in_the_large_cell": 1.81}}, {"reaction": "N_O(0) + N_O(0) → N_O–N_O(0)", "binding_eV": {"HSE06": 1.15, "PBE0": 1.14, "r2SCAN": 0.81, "r2SCAN_in_the_large_cell": 0.49}}, {"reaction": "N_O(-1) + N_O(0) → N_O–N_O(-1)", "binding_eV": {"HSE06": 0.29, "PBE0": 0.28, "r2SCAN": 0.38, "r2SCAN_in_the_large_cell": 0.38}}, {"reaction": "N_O(-1) + N_O(-1) → N_O–N_O(-2)", "binding_eV": {"HSE06": -0.84, "PBE0": -0.84, "r2SCAN": -0.84, "r2SCAN_in_the_large_cell": -0.85}}], "by_fermi_level_in_HSE06": [{"fermi_level": "the valence band's top", "reaction": "N_O(+1) + N_O(+1) → N_O–N_O(+3) + e⁻", "doubt": "Undecided, since in HSE06 it would move by +2.5 eV with the rearranged states that aren't counted.", "binding_eV": {"HSE06": 2.45}}, {"fermi_level": "mid-gap", "reaction": "N_O(-1) + N_O(-1) → N_O–N_O(0) + 2 e⁻", "binding_eV": {"HSE06": 0.85}}, {"fermi_level": "the conduction band's bottom", "reaction": "N_O(-1) + N_O(-1) → N_O–N_O(-2)", "binding_eV": {"HSE06": -0.84}}], "between_neutral_defects_in_HSE06": {"binding_eV": {"HSE06": 1.15}, "with_their_carriers_in_the_crystal": []}, "further_apart_in_r2SCAN": {"charge": -2, "about": "Some pairings beyond nearest neighbours, on the nearest pair's kinds of site, each relaxed once at its spin, with no search. A negative energy means that it's bound more strongly.", "pairings": [{"sites_apart_Å": 3.56, "energy_above_the_nearest_pair_eV": {"r2SCAN": -0.14}}, {"sites_apart_Å": 3.58, "energy_above_the_nearest_pair_eV": {"r2SCAN": -0.12}}, {"sites_apart_Å": 3.58, "energy_above_the_nearest_pair_eV": {"r2SCAN": -0.11}}]}}, "stable_charges_in_HSE06": [3, 2, 1, 0, -1, -2], "charge_transition_levels": [{"transition": "(+3/+2)", "above_valence_band_eV": {"HSE06": 0.68, "PBE0": 1.09, "r2SCAN": -0.17, "r2SCAN_in_the_large_cell": -0.17}, "below_conduction_band_in_HSE06_eV": 7.1}, {"transition": "(+2/+1)", "above_valence_band_eV": {"HSE06": 0.84, "PBE0": 1.24, "r2SCAN": 0.01, "r2SCAN_in_the_large_cell": 0.05}, "below_conduction_band_in_HSE06_eV": 6.94}, {"transition": "(+1/0)", "above_valence_band_eV": {"HSE06": 2.42, "PBE0": 2.8, "r2SCAN": 1.65, "r2SCAN_in_the_large_cell": 1.84}, "below_conduction_band_in_HSE06_eV": 5.37}, {"transition": "(0/-1)", "above_valence_band_eV": {"HSE06": 4.6, "PBE0": 5.0, "r2SCAN": 3.34, "r2SCAN_in_the_large_cell": 3.02}, "below_conduction_band_in_HSE06_eV": 3.18}, {"transition": "(-1/-2)", "above_valence_band_eV": {"HSE06": 4.88, "PBE0": 5.27, "r2SCAN": 4.12, "r2SCAN_in_the_large_cell": 4.13}, "below_conduction_band_in_HSE06_eV": 2.9}], "parts_alone": {"N_O": {"stable_charges_in_HSE06": [1, 0, -1], "charge_transition_levels": [{"transition": "(+1/0)", "above_valence_band_eV": {"HSE06": 1.32, "PBE0": 1.71, "r2SCAN": 0.52, "r2SCAN_in_the_large_cell": 0.52}, "below_conduction_band_in_HSE06_eV": 6.47}, {"transition": "(0/-1)", "above_valence_band_eV": {"HSE06": 3.74, "PBE0": 4.14, "r2SCAN": 2.9, "r2SCAN_in_the_large_cell": 2.91}, "below_conduction_band_in_HSE06_eV": 4.04}]}}, "states": [{"method": "HSE06", "charge": 3, "stable_for_fermi_levels_eV": [0.0, 0.68], "net_spin_μB": 1, "structure": "One N lies between the sites, with 1 N at 1.18 Å, 3 Si at 2.52 to 3.07 Å and 7 O at 2.72 to 3.24 Å. One Si lies between the sites, with 3 O at 1.56 to 1.71 Å and 1 N at 1.87 Å. One N lies on a 2-fold site of O, with 1 N at 1.18 Å and 2 Si at 1.87 to 1.95 Å. A 2-fold site of O is empty, 1.90 Å from the N, 3.11 Å from the Si and 2.74 Å from the N. A 4-fold site of Si is empty, 1.50 Å from the N, 1.52 Å from the Si and 1.59 Å from the N. The two empty sites are 1.62 Å apart. Its largest moments, in μB, are 0.77 on N.", "energy_eV": {"HSE06": 367.37}, "of_which_Kumagai_Oba_correction_eV": 3.009, "nearest_atoms": ["N -0.32 -0.91 0.36", "Si -0.55 1.27 -0.88", "N -0.68 -0.59 -0.72", "O -0.92 1.77 0.54", "O 0.96 1.28 -1.35", "O -1.48 2.05 -2.09", "Si -0.74 -2.03 -2.03", "Si 1.89 -2.16 2.09"]}, {"method": "HSE06", "charge": 2, "stable_for_fermi_levels_eV": [0.68, 0.84], "net_spin_μB": 0, "structure": "One N lies 0.76 Å from a 2-fold site of O, with 1 N at 1.25 Å and 2 Si at 1.91 to 2.10 Å. One N lies between the sites, with 1 N at 1.25 Å and 2 Si at 2.00 Å. A 2-fold site of O is empty, 2.66 Å from the N and 1.44 Å from the N. Those two atoms are 1.25 Å apart.", "energy_eV": {"HSE06": 368.05}, "of_which_Kumagai_Oba_correction_eV": 1.47, "nearest_atoms": ["N -1.09 -0.46 0.54", "N -0.07 -0.10 -0.08", "Si -0.20 1.15 -1.64", "Si -0.63 -1.28 2.20", "Si 1.54 -1.18 0.43", "Si -3.12 -0.64 0.02", "O 1.13 1.69 -2.33", "O 0.77 -1.85 1.67"], "next_state_found": {"method": "HSE06", "higher_by_eV": {"HSE06": 0.15}, "net_spin_μB": 0, "structure": "One N lies 0.97 Å from a 2-fold site of O, with 1 N at 1.24 Å and 1 Si at 1.88 Å. One Si lies between the sites, with 3 O at 1.56 to 1.79 Å and 1 N at 1.88 Å. One N lies 0.52 Å from a 2-fold site of O, with 1 N at 1.24 Å and 2 Si at 1.88 to 1.91 Å. A 4-fold site of Si is empty, 1.12 Å from the N, 1.39 Å from the Si and 1.18 Å from the N."}}, {"method": "HSE06", "charge": 1, "stable_for_fermi_levels_eV": [0.84, 2.42], "net_spin_μB": 1, "structure": "One N lies 0.66 Å from a 2-fold site of O, with 1 N at 1.38 Å and 2 Si at 1.81 to 1.88 Å. One N lies between the sites, with 1 N at 1.38 Å and 2 Si at 1.85 to 1.86 Å. A 2-fold site of O is empty, 2.75 Å from the N and 1.41 Å from the N. Those two atoms are 1.38 Å apart. Its largest moments, in μB, are 0.46 on N and 0.45 on N.", "energy_eV": {"HSE06": 368.892}, "of_which_Kumagai_Oba_correction_eV": 0.387, "nearest_atoms": ["N -1.16 -0.46 0.56", "N -0.02 -0.09 -0.11", "Si -0.67 -1.21 2.14", "Si -0.17 1.08 -1.54", "Si 1.44 -1.14 0.37", "Si -2.95 -0.65 0.03", "O 1.16 1.65 -2.26"], "next_state_found": {"method": "HSE06", "higher_by_eV": {"HSE06": 0.15}, "net_spin_μB": 1, "structure": "One N lies 0.86 Å from a 2-fold site of O, with 1 N at 1.40 Å and 2 Si at 1.71 to 1.79 Å. One N lies 0.53 Å from a 2-fold site of O, with 1 N at 1.40 Å and 2 Si at 1.71 to 1.80 Å. Those two atoms are 1.40 Å apart. Its largest moments, in μB, are 0.48 on N and 0.45 on N."}}, {"method": "HSE06", "charge": 0, "stable_for_fermi_levels_eV": [2.42, 4.6], "net_spin_μB": 0, "structure": "One O lies between the sites, with 2 Si at 1.60 to 1.61 Å. One O lies between the sites, with 2 Si at 1.60 Å. One O lies between the sites, with 2 Si at 1.61 Å. One O lies between the sites, with 2 Si at 1.61 to 1.62 Å. One N lies between the sites, with 1 N at 1.48 Å and 2 Si at 1.73 Å. One N lies 0.68 Å from a 2-fold site of O, with 1 N at 1.48 Å and 2 Si at 1.74 Å. One O lies between the sites, with 2 Si at 1.60 to 1.61 Å. One O lies between the sites, with 2 Si at 1.60 to 1.61 Å. One O lies between the sites, with 2 Si at 1.61 Å. A 2-fold site of O is empty, 1.61 Å from the O and 1.10 Å from the O. A 2-fold site of O is empty. A 2-fold site of O is empty, 3.39 Å from the O, 5.87 Å from the O and 4.05 Å from the O. A 2-fold site of O is empty, 1.13 Å from the O, 3.42 Å from the O and 6.52 Å from the O. A 2-fold site of O is empty, 1.09 Å from the O. A 2-fold site of O is empty, 5.87 Å from the O and 1.76 Å from the O. A 2-fold site of O is empty. A 2-fold site of O is empty.", "energy_eV": {"HSE06": 371.309}, "of_which_Kumagai_Oba_correction_eV": 0, "nearest_atoms": ["O -1.29 -3.34 0.44", "O 0.14 -5.37 -0.21", "O -4.53 3.30 -0.21", "O -3.53 0.92 0.26", "N -1.52 -0.82 -0.57", "N -0.21 -0.73 -1.24", "O 3.49 5.10 0.48", "O 5.14 3.25 -0.25", "O 6.07 0.92 0.47", "Si 6.65 0.05 -0.75", "Si -4.20 2.22 0.94", "Si -0.81 -4.23 -0.80", "Si 4.04 4.29 -0.79", "Si -1.61 -1.82 0.85", "Si 0.55 -6.27 1.06", "Si 5.56 2.34 1.01", "Si -2.93 0.09 -0.99", "Si 1.02 0.37 -0.69", "Si 0.15 -1.87 -2.51", "O -3.03 -1.83 1.61", "O -5.56 1.90 1.76"], "next_state_found": {"method": "HSE06", "higher_by_eV": {"HSE06": 0.3}, "net_spin_μB": 0, "structure": "One N lies 0.58 Å from a 2-fold site of O, with 1 N at 1.53 Å and 2 Si at 1.73 to 1.76 Å. One N lies between the sites, with 1 N at 1.53 Å and 2 Si at 1.75 to 1.76 Å. A 2-fold site of O is empty, 2.82 Å from the N and 1.33 Å from the N. Those two atoms are 1.53 Å apart."}}, {"method": "HSE06", "charge": -1, "stable_for_fermi_levels_eV": [4.6, 4.88], "net_spin_μB": 1, "structure": "One N lies on a 2-fold site of O, with 2 Si at 1.63 to 1.64 Å. One N lies on a 2-fold site of O, with 2 Si at 1.67 Å. Those two atoms are 2.68 Å apart. Its largest moments, in μB, are 0.59 on N and 0.36 on N.", "energy_eV": {"HSE06": 375.907}, "of_which_Kumagai_Oba_correction_eV": 0.359, "nearest_atoms": ["N 0.96 0.27 0.89", "N -0.96 -0.27 -0.89", "Si 1.55 -1.14 1.47", "Si 0.09 0.91 -0.33", "Si -0.86 -1.43 -2.08"], "next_state_found": {"method": "HSE06", "higher_by_eV": {"HSE06": 0.11}, "net_spin_μB": 1, "structure": "One N lies on a 2-fold site of O, with 2 Si at 1.66 to 1.67 Å. One N lies on a 2-fold site of O, with 2 Si at 1.64 to 1.65 Å. Those two atoms are 2.67 Å apart. Its largest moments, in μB, are 0.53 on N and 0.40 on N."}}, {"method": "HSE06", "charge": -2, "stable_for_fermi_levels_eV": [4.88, 7.78], "net_spin_μB": 0, "structure": "One N lies on a 2-fold site of O, with 2 Si at 1.61 to 1.62 Å. One N lies on a 2-fold site of O, with 2 Si at 1.60 to 1.61 Å. Those two atoms are 3.40 Å apart.", "energy_eV": {"HSE06": 380.788}, "of_which_Kumagai_Oba_correction_eV": 1.423, "nearest_atoms": ["N 1.46 0.65 -0.57", "N -1.46 -0.65 0.57", "Si -2.94 -0.89 0.01", "Si 0.48 1.13 -1.76", "Si -0.48 -1.15 1.75", "Si 1.90 -0.78 0.02"]}], "search": {"charges_tried": [-4, -3, -2, -1, 0, 1, 2, 3, 4], "r2SCAN_relaxations_in_the_small_cell": 491, "r2SCAN_relaxations_in_the_main_cell": 69, "HSE06_relaxations": 35}, "host_crystal": {"lattice": "relaxed in r²SCAN", "primitive_cell_Å": ["4.9208 0.0000 0.0000", "-2.4604 4.2615 0.0000", "0.0000 0.0000 5.4165"], "atoms_Å": ["Si 2.3079 0.0000 3.6110", "Si -1.1539 1.9987 1.8055", "Si 1.3064 2.2628 0.0000", "O -1.0889 3.1153 2.9720", "O 0.3069 1.7608 1.1665", "O 0.7820 3.6469 4.7775", "O 3.2424 0.6146 2.4444", "O 1.3715 1.1462 4.2499", "O 2.7673 2.5007 0.6389"], "static_permittivity_in_r2SCAN_xx_yy_zz": [4.4, 4.4, 4.6], "supercells": {"small": {"atoms": 72, "nearest_image_Å": 10.1}, "main": {"atoms": 144, "nearest_image_Å": 13, "matrix": [[-2, 1, 0], [-2, -3, 0], [2, 1, 2]], "k_point": [0.23, -0.23, -0.25]}, "large": {"atoms": 288, "nearest_image_Å": 16.9}}}, "notes_on_the_results": {"notes_with_values_in_HSE06_unless_they_name_another_method": ["N_O–N_O(+3) has more of the host's atoms off their sites than at -2, so its further carriers may be held by the rearranged host as much as by the defect.", "N_O–N_O(+3) has a charge correction of 3.0 eV, so its energy is less sure.", "N_O–N_O(+3) fits a point charge poorly, so its correction may be off by 0.2 eV, by a rough estimate.", "N_O–N_O(0) has more of the host's atoms off their sites than at -2, so its further carriers may be held by the rearranged host as much as by the defect.", "N_O–N_O(0) moves, in r²SCAN, by +0.32 eV in the large cell, so its energy isn't converged with the size.", "N_O–N_O(+2) has a state in which atoms of the host have joined or left their sites, which isn't counted, whether the host or a guest holds the further holes. It would lie under the less positive charges for a Fermi level below 1.51 eV. The state that is given lies 0.67 eV above it.", "N_O–N_O(+3) has a state in which atoms of the host have joined or left their sites, which isn't counted, whether the host or a guest holds the further holes. It would lie under the less positive charges for a Fermi level below 1.23 eV. The state that is given lies 0.94 eV above it.", "N_O–N_O(+4) has a state in which atoms of the host have joined or left their sites, which isn't counted, whether the host or a guest holds the further holes. It would lie under the less positive charges for a Fermi level below 1.35 eV."]}, "run_times": ["search of many r²SCAN relaxations, four at a time, in the small cell, 10 runs (72 atoms): 602 to 2,013 s each on 16 vCPUs (AMD EPYC).", "r²SCAN relaxation, in the main cell, 73 runs: 29 to 248 s each on 8 vCPUs (AMD EPYC, Intel Xeon).", "HSE06 band edges, in the primitive cell (9 atoms): 14 s on 32 vCPUs (AMD EPYC).", "r²SCAN band edges, in the primitive cell, 2 runs (9 atoms): 5 to 16 s each on 32 vCPUs (AMD EPYC).", "HSE06 relaxation, in the main cell, 36 runs: 5 to 20 s each on one H100.", "r²SCAN relaxation, in the large cell: 27 s on 32 vCPUs (AMD EPYC).", "r²SCAN relaxation, in the large cell, 6 runs: 6 to 10 s each on one H100.", "PBE0 relaxation, in the main cell, 7 runs: 5 to 9 s each on one H100.", "PBE0 band edges, in the primitive cell (9 atoms): 12 s on 32 vCPUs (AMD EPYC)."]}